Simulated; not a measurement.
{"formula": "MgCu2Zn4", "space_group": "I4/mmm", "property": "plasma frequency and Fermi velocity", "method": {"name": "r²SCAN", "program": "The DFT code and BoltzTraP2 26.3.1", "known_error": "In our tests on 28 metals, its plasma frequencies missed the measured ones by 13% in the median and were mostly too high, most of all in the magnets Fe and FeSn, at 1.7 and 2.6 times the measured."}, "notes": ["BoltzTraP2 interpolated the bands from 468 irreducible k-points. The sums over the Fermi surface are at 300 K, without spin–orbit coupling. The plasma frequency is Drude's, unscreened. All electrons are taken to have one mean free path λ, which isn't calculated. Correlations that make electrons heavier are left out."], "values": {"plasma_frequency_eV": 7.19, "rms_fermi_velocity_1e5_m_per_s": 9.84, "resistivity_times_mean_free_path_1e-16_ohm_m2": 9.84, "lowest_plasma_frequency_eV": 5.96, "highest_plasma_frequency_eV": 7.74, "resistivity_times_mean_free_path_along_best_axis_1e-16_ohm_m2": 8.51, "resistivity_times_mean_free_path_along_worst_axis_1e-16_ohm_m2": 14.3}, "structure": {"cell": {"a": 6.366, "c": 4.902}, "sites": [["Mg", "2a", 0, 0, 0], ["Cu", "4d", 0, 0.5, 0.25], ["Zn", "8h", 0.3044, 0.3044, 0]], "relaxed_in": "r²SCAN", "starting_structure": "a calculated one from the Alexandria database"}, "ground_state": {"method": "r²SCAN", "program": "dft", "energy_above_hull_meV_per_atom": 82, "magnetic_order": "none"}, "notes_on_the_results": {"notes": ["The plasma frequency is 7.74 eV in the ab plane and 5.96 along c, with a root mean square of 7.19. On their own k-mesh, these sums have 0.29 states per eV and atom at the Fermi level.", "The resistivity times λ is 8.51 × 10⁻¹⁶ Ω m² in the ab plane and 14.3 along c, with a harmonic mean of 9.84."]}, "run_times": {"this_property": ["r²SCAN single point with band energies, 2 runs (7 atoms, 8×8×8 k-mesh): 11 s (bands at 78 k-points) and 16 s (bands at 195 k-points) on 4 vCPUs (AMD EPYC).", "r²SCAN single point with band energies, 3 runs (7 atoms, 8×8×8 k-mesh): from 5 s (bands at 468 k-points) to 10 s (bands at 320 k-points) on 16 vCPUs (AMD EPYC), summing to 24 s.", "BoltzTraP2, band interpolation and Boltzmann transport, 3 runs (7 atoms, 4 bands): from 7 s (78 irreducible k-points) to 9 s (468 irreducible k-points) on 4 vCPUs (AMD EPYC), summing to 23 s.", "Together these used 9.7 vCPU-minutes."]}}